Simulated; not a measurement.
{"material": "amorphous Al₁O₁.₂₉N₀.₁₄ on 3C-SiC", "family": "amorphous insulators on silicon, germanium and other cubic channels", "design": {"channel": "3C-SiC", "host": "Al", "guest": null, "share": 0.2, "nitrogen": 0.1}, "what": "one periodic stack of amorphous Al₁O₁.₂₉N₀.₁₄ and 3C-SiC(001), with two interfaces", "formula": "Al42C60N8O71Si70", "method": "A stack is periodic, with two abrupt interfaces on 3C-SiC(001), and has no native oxide, interlayer, hydrogen or fixed charge. Both of the channel's faces end in Si. The insulator has just enough extra anions to take the electrons of the faces' cut bonds. The insulator was melted and quenched between the faces by the learned potential PET-MAD, with every mass set to 25 u, under restraints that keep the channel whole, its back bonds free of anions, the anions apart and the film unpolarised. Then r²SCAN relaxed it for up to about eight steps at one k-point, with the channel's inner planes held, and lined up the two sides by the potentials at their atoms. The insulator's edges are medians over 6 cells of the glass alone, which PET-MAD quenched and r²SCAN relaxed. They are from PBE0 with 1/ε∞ of exact exchange, in one snapshot of PET-MAD's zero-point and 300 K vibrations. The channel's edges are HSE06's at r²SCAN's lattice, with the valence edge raised as spin–orbit coupling raises r²SCAN's. The code is our DFT code, but for the channel's lattice and spin–orbit shift and the glass's ε∞, which are VASP's.", "check_against_measurements": {"summary": "This method failed its check, against internal photoemission from one group on 12 channels and photoemission from seven groups on silicon. Between channels, a change in the insulator's conduction edge over the channel's valence edge was 0.68 eV off (root mean square), where 0.5 was allowed and predicting no change gives 0.70. A change of insulator was 0.69 eV off for electrons, against 0.64, and 0.87 for holes, against 0.92. Without silica, both were about twice as far off as predicting no change. Against internal photoemission, the conduction edges of insulators other than silica lay 0.5 eV too low on silicon, on average, and 0.5 eV too high on germanium. Barriers for holes were 0.7 eV too high on average, and Al₂O₃'s and HfO₂'s on silicon 0.9 to 2.3 eV too high. Nine of the alloy channels weren't compared, SiGe among them. The channel's gap, which the barrier for electrons subtracts, is unchecked, as are the density, the permittivity and the bonds.", "properties": {}}, "caveats": ["The potential feels no long-range field, and it sets where the ions near the interface end up, and so the interface's dipole. Melting eight pairs again in r²SCAN moved their mean barriers by up to 0.7 eV, and the standard errors leave that out.", "A stack has a gap if r²SCAN gives it over 0.3 eV at its one k-point. The others are averaged in, and the mean is unsound if they are the majority.", "By our own rule, a cell is partly crystallised if its cations' strongest Bragg peak is over half a perfect crystal's. Glassy ones have 0.15 to 0.4 of it, and some lie between.", "The hybrid's gaps of these glasses can miss those of real films by about 2 eV either way. Silica's is 9.9 eV against a measured 8.9 (Afanas'ev and Stesmans, 2000)."], "this_stack": {"electron_barrier_ev": 3.203, "hole_barrier_ev": 1.057, "r2scan_gap_at_one_k_point_ev": 1.333}, "mean_of_all_stacks": {"electron_barrier_ev": 2.34, "hole_barrier_ev": 1.918, "percent_with_a_gap": 100.0}, "partly_crystallised": false, "strongest_bragg_peak_of_the_cations": 0.299, "mean_atom_of_the_channel_faces": {"bonds_to_insulator_anions": 2.0, "bonds_to_insulator_cations": 0.05, "bonds_along_the_face": 0.0, "share_with_under_four_bonds": 0.0}, "largest_force_left_ev_angstrom": 0.114, "quench_ps": 13.8, "structure_from_learned_potential": {"lattice_angstrom": [[8.708, 4.354, 0.0], [-4.354, 8.708, 0.0], [0.0, 0.0, 30.011]], "sites_fractional": [["Si", 0.0158, 0.0064, 0.4326], ["Si", 0.3044, 0.1034, 0.4344], ["Si", 0.1977, 0.4023, 0.4352], ["Si", 0.4943, 0.5013, 0.4348], ["Si", 0.3606, 0.8064, 0.4428], ["Si", 0.7232, 0.9015, 0.4384], ["Si", 0.5972, 0.2001, 0.4348], ["Si", 0.9029, 0.3064, 0.4359], ["Si", 0.7885, 0.5981, 0.4337], ["Si", 0.0781, 0.6935, 0.4319], ["C", 0.2497, 0.2524, 0.3995], ["C", 0.347, 0.9497, 0.4001], ["C", 0.4425, 0.6593, 0.4037], ["C", 0.548, 0.3502, 0.3993], ["C", 0.6539, 0.0472, 0.4021], ["C", 0.7513, 0.7533, 0.3993], ["C", 0.8455, 0.4491, 0.3989], ["C", 0.9513, 0.1546, 0.3998], ["C", 0.0465, 0.8511, 0.3978], ["C", 0.1447, 0.5487, 0.398], ["Si", 0.1012, 0.2022, 0.3625], ["Si", 0.2001, 0.8997, 0.3621], ["Si", 0.2977, 0.6023, 0.3636], ["Si", 0.399, 0.3002, 0.3625], ["Si", 0.5005, 0.9967, 0.3641], ["Si", 0.5956, 0.7043, 0.3646], ["Si", 0.6975, 0.3994, 0.3624], ["Si", 0.8008, 0.1005, 0.3632], ["Si", 0.8979, 0.8004, 0.3616], ["Si", 0.9968, 0.4981, 0.3621], ["C", 0.15, 0.05, 0.3264], ["C", 0.45, 0.15, 0.3264], ["C", 0.35, 0.45, 0.3264], ["C", 0.65, 0.55, 0.3264], ["C", 0.55, 0.85, 0.3264], ["C", 0.85, 0.95, 0.3264], ["C", 0.75, 0.25, 0.3264], ["C", 0.05, 0.35, 0.3264], ["C", 0.95, 0.65, 0.3264], ["C", 0.25, 0.75, 0.3264], ["Si", 0.0, 0.0, 0.2902], ["Si", 0.3, 0.1, 0.2902], ["Si", 0.2, 0.4, 0.2902], ["Si", 0.5, 0.5, 0.2902], ["Si", 0.4, 0.8, 0.2902], ["Si", 0.7, 0.9, 0.2902], ["Si", 0.6, 0.2, 0.2902], ["Si", 0.9, 0.3, 0.2902], ["Si", 0.8, 0.6, 0.2902], ["Si", 0.1, 0.7, 0.2902], ["C", 0.25, 0.25, 0.2539], ["C", 0.35, 0.95, 0.2539], ["C", 0.45, 0.65, 0.2539], ["C", 0.55, 0.35, 0.2539], ["C", 0.65, 0.05, 0.2539], ["C", 0.75, 0.75, 0.2539], ["C", 0.85, 0.45, 0.2539], ["C", 0.95, 0.15, 0.2539], ["C", 0.05, 0.85, 0.2539], ["C", 0.15, 0.55, 0.2539], ["Si", 0.1, 0.2, 0.2176], ["Si", 0.2, 0.9, 0.2176], ["Si", 0.3, 0.6, 0.2176], ["Si", 0.4, 0.3, 0.2176], ["Si", 0.5, 1.0, 0.2176], ["Si", 0.6, 0.7, 0.2176], ["Si", 0.7, 0.4, 0.2176], ["Si", 0.8, 0.1, 0.2176], ["Si", 0.9, 0.8, 0.2176], ["Si", 1.0, 0.5, 0.2176], ["C", 0.15, 0.05, 0.1814], ["C", 0.45, 0.15, 0.1814], ["C", 0.35, 0.45, 0.1814], ["C", 0.65, 0.55, 0.1814], ["C", 0.55, 0.85, 0.1814], ["C", 0.85, 0.95, 0.1814], ["C", 0.75, 0.25, 0.1814], ["C", 0.05, 0.35, 0.1814], ["C", 0.95, 0.65, 0.1814], ["C", 0.25, 0.75, 0.1814], ["Si", 0.0, 0.0, 0.1451], ["Si", 0.3, 0.1, 0.1451], ["Si", 0.2, 0.4, 0.1451], ["Si", 0.5, 0.5, 0.1451], ["Si", 0.4, 0.8, 0.1451], ["Si", 0.7, 0.9, 0.1451], ["Si", 0.6, 0.2, 0.1451], ["Si", 0.9, 0.3, 0.1451], ["Si", 0.8, 0.6, 0.1451], ["Si", 0.1, 0.7, 0.1451], ["C", 0.25, 0.25, 0.1088], ["C", 0.35, 0.95, 0.1088], ["C", 0.45, 0.65, 0.1088], ["C", 0.55, 0.35, 0.1088], ["C", 0.65, 0.05, 0.1088], ["C", 0.75, 0.75, 0.1088], ["C", 0.85, 0.45, 0.1088], ["C", 0.95, 0.15, 0.1088], ["C", 0.05, 0.85, 0.1088], ["C", 0.15, 0.55, 0.1088], ["Si", 0.097, 0.2003, 0.0733], ["Si", 0.2023, 0.8981, 0.073], ["Si", 0.3033, 0.6005, 0.072], ["Si", 0.4006, 0.3008, 0.0745], ["Si", 0.4986, 0.0001, 0.0738], ["Si", 0.5989, 0.6977, 0.0711], ["Si", 0.7038, 0.3989, 0.0708], ["Si", 0.8007, 0.0987, 0.0736], ["Si", 0.8995, 0.7991, 0.0736], ["Si", 0.9961, 0.4987, 0.0718], ["C", 0.149, 0.0481, 0.0387], ["C", 0.4496, 0.1535, 0.039], ["C", 0.3519, 0.4473, 0.0371], ["C", 0.6553, 0.5465, 0.0308], ["C", 0.5444, 0.8511, 0.0369], ["C", 0.8496, 0.9485, 0.0381], ["C", 0.752, 0.2439, 0.0358], ["C", 0.0418, 0.3477, 0.0342], ["C", 0.9493, 0.6508, 0.036], ["C", 0.2559, 0.7483, 0.0324], ["Si", 0.0035, 0.9865, 0.0034], ["Si", 0.2941, 0.1147, 0.0062], ["Si", 0.1988, 0.397, 0.0039], ["Si", 0.5027, 0.4782, 0.9988], ["Si", 0.4013, 0.8209, 0.9959], ["Si", 0.6948, 0.911, 0.0035], ["Si", 0.6011, 0.1893, 0.0025], ["Si", 0.8997, 0.2683, 0.9953], ["Si", 0.8035, 0.6295, 0.9942], ["Si", 0.0983, 0.6993, 0.0013], ["O", 0.5381, 0.9635, 0.8781], ["O", 0.8788, 0.9619, 0.4643], ["O", 0.3877, 0.5021, 0.5901], ["Al", 0.6064, 0.9487, 0.6948], ["Al", 0.7032, 0.8418, 0.7634], ["Al", 0.1268, 0.2399, 0.8645], ["O", 0.2923, 0.9699, 0.584], ["O", 0.3541, 0.5794, 0.7031], ["Al", 0.1632, 0.5213, 0.9108], ["O", 0.8352, 0.4145, 0.5285], ["N", 0.724, 0.9463, 0.8158], ["O", 0.3237, 0.9342, 0.8145], ["Al", 0.961, 0.7541, 0.5738], ["Al", 0.1162, 0.9772, 0.5979], ["N", 0.8444, 0.727, 0.776], ["O", 0.8889, 0.3716, 0.6123], ["O", 0.6442, 0.5457, 0.4582], ["Al", 0.0038, 0.2644, 0.5843], ["O", 0.9528, 0.2426, 0.87], ["O", 0.0523, 0.8442, 0.976], ["O", 0.8751, 0.5676, 0.6886], ["O", 0.758, 0.9849, 0.7242], ["O", 0.9621, 0.1222, 0.9753], ["N", 0.0642, 0.9092, 0.5429], ["Al", 0.5153, 0.3893, 0.6111], ["O", 0.6297, 0.3166, 0.5712], ["O", 0.2499, 0.3827, 0.7365], ["Al", 0.8211, 0.3248, 0.8937], ["Al", 0.1436, 0.0077, 0.8167], ["Al", 0.7368, 0.6397, 0.6532], ["O", 0.8181, 0.7816, 0.8753], ["O", 0.5216, 0.8323, 0.5755], ["O", 0.1117, 0.6881, 0.7171], ["Al", 0.4477, 0.6401, 0.904], ["O", 0.1505, 0.5443, 0.9727], ["O", 0.2375, 0.1118, 0.6909], ["Al", 0.9792, 0.4951, 0.6438], ["Al", 0.858, 0.1027, 0.7577], ["Al", 0.1648, 0.6933, 0.8454], ["N", 0.5302, 0.6983, 0.8475], ["O", 0.8132, 0.8482, 0.5555], ["O", 0.2995, 0.6967, 0.5514], ["Al", 0.2794, 0.4258, 0.6785], ["Al", 0.3854, 0.0644, 0.8544], ["Al", 0.744, 0.2389, 0.5315], ["O", 0.6722, 0.2266, 0.8846], ["O", 0.3346, 0.8043, 0.6585], ["O", 0.4501, 0.1555, 0.4601], ["O", 0.7639, 0.4883, 0.8699], ["O", 0.6317, 0.598, 0.5502], ["N", 0.6351, 0.0456, 0.9721], ["O", 0.3468, 0.4519, 0.4609], ["O", 0.2732, 0.6596, 0.7978], ["Al", 0.6011, 0.5181, 0.8384], ["Al", 0.4638, 0.7228, 0.6961], ["O", 0.0494, 0.6156, 0.5446], ["O", 0.642, 0.8381, 0.4792], ["Al", 0.1643, 0.7388, 0.6627], ["O", 0.5654, 0.4376, 0.7893], ["O", 0.74, 0.2084, 0.7879], ["O", 0.1568, 0.0543, 0.4598], ["O", 0.6958, 0.0601, 0.5277], ["Al", 0.9005, 0.8553, 0.8183], ["Al", 0.6677, 0.1152, 0.8352], ["O", 0.4184, 0.1506, 0.9124], ["Al", 0.4734, 0.6515, 0.5652], ["Al", 0.5648, 0.267, 0.7742], ["Al", 0.0056, 0.459, 0.5183], ["Al", 0.4257, 0.9088, 0.6187], ["O", 0.0748, 0.8416, 0.8382], ["O", 0.1487, 0.2136, 0.8051], ["O", 0.0383, 0.5862, 0.8736], ["O", 0.7361, 0.774, 0.9762], ["O", 0.5493, 0.328, 0.9713], ["O", 0.2057, 0.0763, 0.8696], ["Al", 0.4186, 0.7834, 0.7994], ["Al", 0.6528, 0.8351, 0.8581], ["O", 0.7458, 0.2511, 0.4639], ["Al", 0.7466, 0.4832, 0.578], ["O", 0.8628, 0.6278, 0.6077], ["O", 0.0521, 0.8357, 0.6287], ["O", 0.247, 0.2543, 0.9794], ["Al", 0.2494, 0.8629, 0.5316], ["O", 0.5018, 0.0338, 0.654], ["O", 0.4633, 0.8066, 0.944], ["O", 0.9811, 0.209, 0.7266], ["O", 0.1073, 0.3665, 0.6649], ["O", 0.643, 0.4966, 0.6336], ["O", 0.0458, 0.4928, 0.7687], ["O", 0.4053, 0.3177, 0.6533], ["O", 0.1468, 0.5834, 0.631], ["Al", 0.5158, 0.2972, 0.9068], ["O", 0.2703, 0.6585, 0.8933], ["O", 0.3834, 0.8853, 0.4904], ["O", 0.2094, 0.3625, 0.8966], ["O", 0.4961, 0.4616, 0.8858], ["O", 0.4943, 0.1715, 0.8218], ["Al", 0.8693, 0.6201, 0.8911], ["O", 0.8817, 0.5904, 0.9489], ["Al", 0.492, 0.996, 0.9336], ["Al", 0.6454, 0.8861, 0.5363], ["Al", 0.086, 0.1891, 0.6774], ["O", 0.8398, 0.3408, 0.9524], ["O", 0.0524, 0.1302, 0.6217], ["Al", 0.2198, 0.5664, 0.7495], ["Al", 0.0965, 0.3163, 0.7612], ["O", 0.2101, 0.7386, 0.4617], ["O", 0.443, 0.5722, 0.9609], ["O", 0.9175, 0.1681, 0.5431], ["O", 0.1249, 0.3797, 0.5594], ["O", 0.9795, 0.0057, 0.7885], ["O", 0.9354, 0.6457, 0.46], ["Al", 0.9458, 0.6232, 0.7404], ["Al", 0.2078, 0.5484, 0.5743], ["N", 0.6225, 0.7763, 0.6675], ["Al", 0.4059, 0.1604, 0.6847], ["Al", 0.8947, 0.9912, 0.5282], ["O", 0.3431, 0.9797, 0.9772], ["N", 0.5158, 0.8206, 0.7474], ["O", 0.5215, 0.1744, 0.7273], ["N", 0.0475, 0.3653, 0.4655]]}, "structure_after_r2scan": {"lattice_angstrom": [[8.708, 4.354, 0.0], [-4.354, 8.708, 0.0], [0.0, 0.0, 30.011]], "sites_fractional": [["Si", 0.0171, 0.0058, 0.4318], ["Si", 0.3061, 0.1025, 0.4339], ["Si", 0.1999, 0.4018, 0.4346], ["Si", 0.4962, 0.5014, 0.4341], ["Si", 0.3632, 0.806, 0.442], ["Si", 0.7256, 0.9003, 0.4385], ["Si", 0.5995, 0.1994, 0.4346], ["Si", 0.9049, 0.3058, 0.436], ["Si", 0.7909, 0.5987, 0.4334], ["Si", 0.0806, 0.6938, 0.4314], ["C", 0.2512, 0.2519, 0.3989], ["C", 0.3486, 0.9492, 0.3995], ["C", 0.444, 0.6592, 0.4031], ["C", 0.5499, 0.3496, 0.399], ["C", 0.6558, 0.0464, 0.4019], ["C", 0.7525, 0.7533, 0.3988], ["C", 0.8468, 0.4486, 0.3989], ["C", 0.9522, 0.1541, 0.3994], ["C", 0.0481, 0.851, 0.3972], ["C", 0.1461, 0.5485, 0.3975], ["Si", 0.1019, 0.2022, 0.3627], ["Si", 0.201, 0.8997, 0.3621], ["Si", 0.2985, 0.6024, 0.3636], ["Si", 0.4002, 0.3002, 0.3627], ["Si", 0.5018, 0.9967, 0.3642], ["Si", 0.5968, 0.7043, 0.3646], ["Si", 0.6988, 0.3996, 0.3627], ["Si", 0.8017, 0.1005, 0.3633], ["Si", 0.8989, 0.8006, 0.3616], ["Si", 0.9978, 0.498, 0.3623], ["C", 0.15, 0.05, 0.3264], ["C", 0.45, 0.15, 0.3264], ["C", 0.35, 0.45, 0.3264], ["C", 0.65, 0.55, 0.3264], ["C", 0.55, 0.85, 0.3264], ["C", 0.85, 0.95, 0.3264], ["C", 0.75, 0.25, 0.3264], ["C", 0.05, 0.35, 0.3264], ["C", 0.95, 0.65, 0.3264], ["C", 0.25, 0.75, 0.3264], ["Si", 0.0, 0.0, 0.2902], ["Si", 0.3, 0.1, 0.2902], ["Si", 0.2, 0.4, 0.2902], ["Si", 0.5, 0.5, 0.2902], ["Si", 0.4, 0.8, 0.2902], ["Si", 0.7, 0.9, 0.2902], ["Si", 0.6, 0.2, 0.2902], ["Si", 0.9, 0.3, 0.2902], ["Si", 0.8, 0.6, 0.2902], ["Si", 0.1, 0.7, 0.2902], ["C", 0.25, 0.25, 0.2539], ["C", 0.35, 0.95, 0.2539], ["C", 0.45, 0.65, 0.2539], ["C", 0.55, 0.35, 0.2539], ["C", 0.65, 0.05, 0.2539], ["C", 0.75, 0.75, 0.2539], ["C", 0.85, 0.45, 0.2539], ["C", 0.95, 0.15, 0.2539], ["C", 0.05, 0.85, 0.2539], ["C", 0.15, 0.55, 0.2539], ["Si", 0.1, 0.2, 0.2176], ["Si", 0.2, 0.9, 0.2176], ["Si", 0.3, 0.6, 0.2176], ["Si", 0.4, 0.3, 0.2176], ["Si", 0.5, 1.0, 0.2176], ["Si", 0.6, 0.7, 0.2176], ["Si", 0.7, 0.4, 0.2176], ["Si", 0.8, 0.1, 0.2176], ["Si", 0.9, 0.8, 0.2176], ["Si", 1.0, 0.5, 0.2176], ["C", 0.15, 0.05, 0.1814], ["C", 0.45, 0.15, 0.1814], ["C", 0.35, 0.45, 0.1814], ["C", 0.65, 0.55, 0.1814], ["C", 0.55, 0.85, 0.1814], ["C", 0.85, 0.95, 0.1814], ["C", 0.75, 0.25, 0.1814], ["C", 0.05, 0.35, 0.1814], ["C", 0.95, 0.65, 0.1814], ["C", 0.25, 0.75, 0.1814], ["Si", 0.0, 0.0, 0.1451], ["Si", 0.3, 0.1, 0.1451], ["Si", 0.2, 0.4, 0.1451], ["Si", 0.5, 0.5, 0.1451], ["Si", 0.4, 0.8, 0.1451], ["Si", 0.7, 0.9, 0.1451], ["Si", 0.6, 0.2, 0.1451], ["Si", 0.9, 0.3, 0.1451], ["Si", 0.8, 0.6, 0.1451], ["Si", 0.1, 0.7, 0.1451], ["C", 0.25, 0.25, 0.1088], ["C", 0.35, 0.95, 0.1088], ["C", 0.45, 0.65, 0.1088], ["C", 0.55, 0.35, 0.1088], ["C", 0.65, 0.05, 0.1088], ["C", 0.75, 0.75, 0.1088], ["C", 0.85, 0.45, 0.1088], ["C", 0.95, 0.15, 0.1088], ["C", 0.05, 0.85, 0.1088], ["C", 0.15, 0.55, 0.1088], ["Si", 0.0975, 0.2, 0.0729], ["Si", 0.2026, 0.8981, 0.0725], ["Si", 0.3036, 0.6001, 0.0715], ["Si", 0.4007, 0.3006, 0.0741], ["Si", 0.4985, 1.0, 0.0734], ["Si", 0.5995, 0.698, 0.0707], ["Si", 0.7039, 0.3988, 0.0707], ["Si", 0.8012, 0.0986, 0.0733], ["Si", 0.8998, 0.7988, 0.0732], ["Si", 0.9968, 0.4987, 0.0716], ["C", 0.1496, 0.0479, 0.0383], ["C", 0.4499, 0.1535, 0.0386], ["C", 0.3527, 0.4472, 0.0367], ["C", 0.6565, 0.5466, 0.0309], ["C", 0.5451, 0.8511, 0.0367], ["C", 0.8507, 0.9484, 0.038], ["C", 0.7529, 0.2443, 0.0359], ["C", 0.0432, 0.3481, 0.0342], ["C", 0.9505, 0.6506, 0.0359], ["C", 0.2566, 0.7483, 0.032], ["Si", 0.0039, 0.9873, 0.003], ["Si", 0.2947, 0.1141, 0.0055], ["Si", 0.1998, 0.3964, 0.0034], ["Si", 0.5044, 0.4797, 0.9986], ["Si", 0.4031, 0.8203, 0.9951], ["Si", 0.696, 0.9106, 0.0033], ["Si", 0.6026, 0.1896, 0.0024], ["Si", 0.9009, 0.2695, 0.9956], ["Si", 0.8056, 0.6289, 0.9941], ["Si", 0.0984, 0.6998, 0.0006], ["O", 0.5479, 0.9644, 0.8781], ["O", 0.8827, 0.9598, 0.4638], ["O", 0.3998, 0.4935, 0.5893], ["Al", 0.6265, 0.9297, 0.6923], ["Al", 0.716, 0.8387, 0.7645], ["Al", 0.1411, 0.2378, 0.8653], ["O", 0.3032, 0.9612, 0.5846], ["O", 0.367, 0.5695, 0.7027], ["Al", 0.1764, 0.5208, 0.9101], ["O", 0.844, 0.4062, 0.5282], ["N", 0.7363, 0.9469, 0.8159], ["O", 0.3371, 0.9361, 0.8125], ["Al", 0.9731, 0.7445, 0.5739], ["Al", 0.1272, 0.9677, 0.5984], ["N", 0.8586, 0.7258, 0.7762], ["O", 0.9022, 0.3627, 0.6117], ["O", 0.6457, 0.5463, 0.4571], ["Al", 0.0178, 0.2542, 0.5849], ["O", 0.9682, 0.2448, 0.8725], ["O", 0.0528, 0.8451, 0.9757], ["O", 0.889, 0.5571, 0.689], ["O", 0.7689, 0.9794, 0.7239], ["O", 0.9619, 0.1231, 0.9753], ["N", 0.0758, 0.9012, 0.543], ["Al", 0.5261, 0.3791, 0.6108], ["O", 0.6393, 0.307, 0.5706], ["O", 0.2587, 0.3762, 0.7364], ["Al", 0.8326, 0.3263, 0.8939], ["Al", 0.156, 0.0062, 0.8166], ["Al", 0.7497, 0.625, 0.6537], ["O", 0.8306, 0.7832, 0.8754], ["O", 0.5311, 0.8263, 0.575], ["O", 0.1241, 0.6805, 0.7165], ["Al", 0.4586, 0.6426, 0.9037], ["O", 0.1533, 0.5433, 0.9718], ["O", 0.2529, 0.102, 0.6904], ["Al", 0.9923, 0.4853, 0.6438], ["Al", 0.8689, 0.0987, 0.7574], ["Al", 0.1763, 0.6905, 0.8443], ["N", 0.5427, 0.7003, 0.8474], ["O", 0.8255, 0.8374, 0.5545], ["O", 0.3121, 0.6876, 0.55], ["Al", 0.2933, 0.4145, 0.6788], ["Al", 0.3983, 0.0649, 0.8533], ["Al", 0.7557, 0.2307, 0.5322], ["O", 0.6846, 0.2274, 0.8844], ["O", 0.3475, 0.7929, 0.6578], ["O", 0.4519, 0.1545, 0.459], ["O", 0.7784, 0.4889, 0.869], ["O", 0.6431, 0.5903, 0.5503], ["N", 0.6378, 0.046, 0.9723], ["O", 0.3493, 0.4515, 0.4595], ["O", 0.2859, 0.6585, 0.7968], ["Al", 0.6149, 0.5211, 0.8389], ["Al", 0.4776, 0.7117, 0.6957], ["O", 0.061, 0.6068, 0.5438], ["O", 0.6461, 0.8359, 0.4793], ["Al", 0.1768, 0.7289, 0.6621], ["O", 0.5796, 0.4416, 0.7899], ["O", 0.7536, 0.2083, 0.7874], ["O", 0.1583, 0.0539, 0.4583], ["O", 0.709, 0.0525, 0.5287], ["Al", 0.9138, 0.8544, 0.8185], ["Al", 0.6808, 0.1169, 0.8348], ["O", 0.4288, 0.1531, 0.9117], ["Al", 0.4854, 0.6444, 0.5656], ["Al", 0.5786, 0.272, 0.7744], ["Al", 0.0153, 0.449, 0.519], ["Al", 0.4374, 0.901, 0.6193], ["O", 0.0884, 0.8403, 0.8383], ["O", 0.1599, 0.2104, 0.8058], ["O", 0.0498, 0.5856, 0.8737], ["O", 0.7369, 0.773, 0.9763], ["O", 0.5524, 0.3291, 0.9714], ["O", 0.2189, 0.0733, 0.8697], ["Al", 0.4314, 0.7834, 0.7982], ["Al", 0.6651, 0.8375, 0.8588], ["O", 0.7478, 0.2486, 0.4635], ["Al", 0.7576, 0.4745, 0.5781], ["O", 0.8748, 0.6173, 0.6076], ["O", 0.0634, 0.8253, 0.6283], ["O", 0.2469, 0.2534, 0.9788], ["Al", 0.2607, 0.8557, 0.5324], ["O", 0.5168, 0.0228, 0.6554], ["O", 0.4669, 0.8086, 0.9432], ["O", 0.9947, 0.2041, 0.7266], ["O", 0.1219, 0.3566, 0.6637], ["O", 0.6563, 0.4829, 0.6333], ["O", 0.0584, 0.4893, 0.7698], ["O", 0.4156, 0.3064, 0.6519], ["O", 0.1576, 0.5754, 0.6299], ["Al", 0.5277, 0.2983, 0.9065], ["O", 0.2821, 0.6573, 0.8919], ["O", 0.3864, 0.8843, 0.4894], ["O", 0.2268, 0.3634, 0.8952], ["O", 0.5122, 0.4643, 0.8865], ["O", 0.5079, 0.1734, 0.8215], ["Al", 0.8811, 0.6212, 0.891], ["O", 0.8856, 0.5933, 0.9487], ["Al", 0.4962, 0.9969, 0.9333], ["Al", 0.6578, 0.8788, 0.5368], ["Al", 0.1011, 0.1804, 0.6778], ["O", 0.8438, 0.3441, 0.9527], ["O", 0.0632, 0.1202, 0.6223], ["Al", 0.232, 0.5606, 0.7493], ["Al", 0.1061, 0.3126, 0.7621], ["O", 0.2141, 0.7366, 0.4604], ["O", 0.4466, 0.5751, 0.9607], ["O", 0.9309, 0.161, 0.5428], ["O", 0.1368, 0.3697, 0.5588], ["O", 0.9916, 0.0043, 0.7886], ["O", 0.9377, 0.6477, 0.4587], ["Al", 0.9581, 0.6185, 0.7409], ["Al", 0.2201, 0.5394, 0.5738], ["N", 0.6339, 0.7618, 0.6651], ["Al", 0.422, 0.1522, 0.6854], ["Al", 0.9065, 0.9835, 0.5289], ["O", 0.3447, 0.9799, 0.9763], ["N", 0.5317, 0.8141, 0.7461], ["O", 0.5317, 0.1885, 0.7273], ["N", 0.0511, 0.3632, 0.4645]]}, "definitions": "The barrier for holes is the channel's valence edge less the insulator's, and that for electrons is the insulator's conduction edge less the channel's. By our own rule, the glass's valence edge passes over one filled level for every 20 anions, which in oxides usually puts it 0.2 to 0.7 eV under the highest, and with nitrogen can put it further. Its conduction edge passes over up to as many empty levels that are spread over fewer than ten atoms.", "run_times": ["r²SCAN and HSE06 on the channel's crystal in our DFT code (8 atoms): 9 s on 16 vCPUs (AMD EPYC).", "melt, quench and vibrations of the glass with PET-MAD, 6 runs (124 atoms): 1,336 to 3,092 s each on 4 vCPUs (AMD EPYC, Intel Xeon).", "r²SCAN relaxation of the glass in our DFT code, 6 runs (124 atoms): 96 to 401 s each on 16 vCPUs (AMD EPYC, Intel Xeon).", "levels of the glass in our DFT code, once with HSE06 and twice with dielectric-dependent PBE0, 6 runs (124 atoms): 102 to 258 s each on 16 vCPUs (AMD EPYC, Intel Xeon).", "melt and quench of the insulator on the channel with PET-MAD, 10 runs (251 atoms): 717 to 2,773 s each on 16 vCPUs (AMD EPYC, Intel Xeon).", "r²SCAN relaxation of the stack in our DFT code, 10 runs (251 atoms): 54 to 214 s each on 16 vCPUs (AMD EPYC, Intel Xeon)."]}